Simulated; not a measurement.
{"formula": "Mn3Sn", "space_group": "P6_3/mmc", "property": "formation and cohesive energy", "units": {"formation energy": "eV per atom", "cohesive energy": "eV per atom"}, "notes": ["The measured volume is a single paper's, mostly at room temperature, and other papers' can differ from it by 1 or 2%.", "These energies are for 0 K, without zero-point motion, and without spin–orbit coupling unless their method names it.", "The starting structure is a measured one from the Crystallography Open Database, with 8 atoms in the primitive cell.", "Real crystals have a little extra Mn on the Sn sites. This is the ideal Mn₃Sn.", "Each ground state has the lowest of a few collinear magnetic orders, which needn't be the real crystal's.", "A method without structure_from relaxed the crystal itself. Its time sums all of its runs on this crystal, with any search of magnetic orders. A method with structure_from starts from that ground state, whose runs its time leaves out, and so does one with relaxed_again_from, which then relaxes the crystal by its own method. Runs on elements and free atoms, which many crystals share, are mostly left out too. Machines differ, so like runs' times can differ severalfold. K-points are counted before symmetry."], "notes_on_several_methods": [{"methods": ["r²SCAN", "r²SCAN+D3", "r²SCAN+D4", "r²SCAN, corrected for spin–orbit coupling"], "note": "r²SCAN puts grey tin, the reference for Sn, too far below white tin, so a metal's formation energy can be about 0.1 eV too high for each Sn atom."}], "calculated": {"the local density approximation": [{"method": "LDA", "program": "our DFT code", "notes": ["Its PAW files were made for PBE, and in tests two programs' LDA formation energies typically differed by 0.01 eV per atom, and by 0.02 in oxides."], "values": {"formation energy": 0.226}, "volume_above_measured_percent": -19.0, "magnetic_order": "antiferromagnetic", "vCPU_hours": 5.4, "longest_run": "Our DFT code, LDA relaxation (8 atoms, 441 k-points, spin-polarised, 6 steps): 3.7 min on 4 vCPUs (Intel Xeon)"}], "GGAs": [{"method": "AM05", "program": "VASP 6.6.1", "values": {"formation energy": 0.095}, "volume_above_measured_percent": -16.2, "magnetic_order": "antiferromagnetic", "notes_on_the_results": {"notes": ["Its formation energy is from fcc Mn (space group Fm-3m, not its usual form) and grey Sn (space group Fd-3m)."]}}, {"method": "BLYP", "program": "our DFT code", "values": {"formation energy": 0.226}, "volume_above_measured_percent": -2.0, "magnetic_order": "ferrimagnetic, undecided", "vCPU_hours": 14, "longest_run": "Our DFT code, BLYP relaxation (16 atoms, 150 k-points, spin-polarised, 7 steps): 5.8 min on 16 vCPUs (Intel Xeon)"}, {"method": "PBE", "program": "our DFT code", "values": {"formation energy": 0.124}, "volume_above_measured_percent": -9.0, "magnetic_order": "antiferromagnetic", "vCPU_hours": 12, "longest_run": "Our DFT code, PBE single point (16 atoms, 192 k-points, spin-polarised, light settings): 5.4 min on 4 vCPUs (Intel Xeon)"}, {"method": "PBEsol", "program": "our DFT code", "values": {"formation energy": 0.157}, "volume_above_measured_percent": -15.8, "magnetic_order": "antiferromagnetic", "vCPU_hours": 3.7, "longest_run": "Our DFT code, PBEsol single point (16 atoms, 216 k-points, spin-polarised, light settings): 2.2 min on 4 vCPUs (Intel Xeon)", "notes_on_the_results": {"notes": ["Its formation energy is from α-Mn (space group I-43m, taken as ferrimagnetic, unlike the real metal) and white Sn (space group I4_1/amd; PBEsol puts this form 26 meV per atom lower than grey Sn)."]}}, {"method": "revPBE", "program": "our DFT code", "values": {"formation energy": 0.086}, "volume_above_measured_percent": -3.5, "magnetic_order": "ferrimagnetic", "vCPU_hours": 10.0, "longest_run": "Our DFT code, revPBE relaxation (8 atoms, 392 k-points, spin-polarised, 9 steps): 4.5 min on 4 vCPUs (Intel Xeon)"}, {"method": "RPBE", "program": "our DFT code", "values": {"formation energy": 0.069}, "volume_above_measured_percent": -1.7, "magnetic_order": "ferrimagnetic", "vCPU_hours": 10, "longest_run": "Our DFT code, RPBE relaxation (16 atoms, 168 k-points, spin-polarised, 10 steps): 6.6 min on 16 vCPUs (Intel Xeon)"}], "GGAs with dispersion forces": [{"method": "BEEF-vdW", "program": "VASP 6.6.1", "values": {"formation energy": 0.05}, "volume_above_measured_percent": -2.9, "magnetic_order": "ferrimagnetic"}, {"method": "optB86b-vdW", "program": "VASP 6.6.1", "values": {"formation energy": 0.091}, "volume_above_measured_percent": -11.7, "magnetic_order": "antiferromagnetic", "notes_on_the_results": {"notes": ["Its formation energy is from antiferromagnetic γ-Mn (space group I4/mmm, not its usual form) and white Sn (space group I4_1/amd; optB86b-vdW puts this form 23 meV per atom lower than grey Sn)."]}}, {"method": "optB88-vdW", "program": "VASP 6.6.1", "values": {"formation energy": 0.113}, "volume_above_measured_percent": -9.8, "magnetic_order": "antiferromagnetic"}, {"method": "PBE+D3", "program": "our DFT code", "values": {"formation energy": 0.057}, "volume_above_measured_percent": -12.4, "magnetic_order": "antiferromagnetic", "vCPU_hours": 4.6, "longest_run": "Our DFT code, PBE+D3 relaxation (8 atoms, 441 k-points, spin-polarised, 5 steps): 3.3 min on 4 vCPUs (Intel Xeon)", "notes_on_the_results": {"notes": ["Its formation energy is from antiferromagnetic γ-Mn (space group I4/mmm, not its usual form) and white Sn (space group I4_1/amd; PBE+D3 puts this form 49 meV per atom lower than grey Sn)."]}}, {"method": "rev-vdW-DF2", "program": "VASP 6.6.1", "values": {"formation energy": 0.098}, "volume_above_measured_percent": -11.6, "magnetic_order": "antiferromagnetic"}, {"method": "revPBE+D3", "program": "our DFT code", "values": {"formation energy": 0.023}, "volume_above_measured_percent": -12.7, "magnetic_order": "antiferromagnetic", "vCPU_hours": 7.9, "longest_run": "Our DFT code, revPBE+D3 relaxation (16 atoms, 180 k-points, spin-polarised, 8 steps): 5.2 min on 16 vCPUs (Intel Xeon)", "notes_on_the_results": {"notes": ["Its formation energy is from antiferromagnetic γ-Mn (space group I4/mmm, not its usual form) and white Sn (space group I4_1/amd; revPBE+D3 puts this form 96 meV per atom lower than grey Sn)."]}}, {"method": "rVV10", "program": "VASP 6.6.1", "values": {"formation energy": 0.139}, "volume_above_measured_percent": -10.8, "magnetic_order": "antiferromagnetic"}, {"method": "vdW-DF-cx", "program": "VASP 6.6.1", "values": {"formation energy": 0.087}, "volume_above_measured_percent": -13.2, "magnetic_order": "antiferromagnetic", "notes_on_the_results": {"notes": ["Its formation energy is from antiferromagnetic fcc Mn (space group Fm-3m, not its usual form) and white Sn (space group I4_1/amd; vdW-DF-cx puts this form 56 meV per atom lower than grey Sn)."]}}, {"method": "vdW-DF2", "program": "VASP 6.6.1", "values": {"formation energy": 0.215}, "volume_above_measured_percent": -1.7, "magnetic_order": "antiferromagnetic, undecided"}, {"method": "vdW-DF3-opt2", "program": "VASP 6.6.1", "values": {"formation energy": 0.104}, "volume_above_measured_percent": -12.2, "magnetic_order": "antiferromagnetic", "notes_on_the_results": {"notes": ["Its formation energy is from antiferromagnetic fcc Mn (space group Fm-3m, not its usual form) and white Sn (space group I4_1/amd; vdW-DF3-opt2 puts this form 13 meV per atom lower than grey Sn)."]}}], "meta-GGAs": [{"method": "LAK", "program": "VASP 6.6.1", "values": {"formation energy": 0.002}, "volume_above_measured_percent": 14.0, "magnetic_order": "antiferromagnetic"}, {"method": "OFR2", "program": "VASP 6.6.1", "notes": ["In our tests this functional took one or more elements, which it isn't run on, to energies that seem too low by over 0.1 eV per atom. A compound could do the same."], "values": {"formation energy": 0.073}, "volume_above_measured_percent": -14.6, "magnetic_order": "antiferromagnetic"}, {"method": "r²SCAN", "program": "our DFT code", "values": {"formation energy": -0.035, "cohesive energy": 3.27}, "volume_above_measured_percent": 5.4, "magnetic_order": "antiferromagnetic, undecided", "vCPU_hours": 6.4, "longest_run": "Our DFT code, r²SCAN relaxation (16 atoms, 150 k-points, spin-polarised, 6 steps): 4.1 min on 16 vCPUs (Intel Xeon)", "notes_on_the_results": {"notes": ["Its formation energy is from antiferromagnetic δ-Mn (space group Im-3m, lower in r²SCAN than its usual form) and grey Sn (space group Fd-3m)."]}}, {"method": "r²SCAN", "program": "VASP 6.6.1", "values": {"formation energy": -0.034, "cohesive energy": 3.26}, "volume_above_measured_percent": 6.6, "magnetic_order": "ferrimagnetic, undecided", "notes_on_the_results": {"notes": ["Its formation energy is from antiferromagnetic δ-Mn (space group Im-3m, lower in r²SCAN than its usual form) and grey Sn (space group Fd-3m)."]}}, {"method": "r²SCAN+D3", "program": "our DFT code", "values": {"formation energy": -0.057}, "volume_above_measured_percent": 3.2, "magnetic_order": "antiferromagnetic, undecided", "vCPU_hours": 7.4, "longest_run": "Our DFT code, r²SCAN+D3 relaxation (16 atoms, 150 k-points, spin-polarised, 7 steps): 6.7 min on 16 vCPUs (Intel Xeon)"}, {"method": "r²SCAN+D4", "program": "our DFT code", "values": {"formation energy": -0.051}, "volume_above_measured_percent": 3.9, "magnetic_order": "antiferromagnetic, undecided", "vCPU_hours": 6.1, "longest_run": "Our DFT code, r²SCAN+D4 single point (8 atoms, 150 k-points, spin-polarised): 2.9 min on 4 vCPUs (Intel Xeon)"}, {"method": "r²SCAN+rVV10", "program": "our DFT code", "values": {"formation energy": -0.056, "cohesive energy": 3.52}, "volume_above_measured_percent": 3.4, "magnetic_order": "antiferromagnetic, undecided", "vCPU_hours": 9.7, "longest_run": "Our DFT code, r²SCAN+rVV10 single point (16 atoms, 550 k-points, spin-polarised): 5.9 min on 16 vCPUs (Intel Xeon)", "notes_on_the_results": {"notes": ["Its formation energy is from antiferromagnetic δ-Mn (space group Im-3m, lower in r²SCAN+rVV10 than its usual form) and grey Sn (space group Fd-3m)."]}}, {"method": "SCAN", "program": "VASP 6.6.1", "values": {"formation energy": -0.016}, "volume_above_measured_percent": 1.0, "magnetic_order": "ferrimagnetic"}, {"method": "r²SCAN+rVV10, corrected for spin–orbit coupling", "program": "our DFT code", "structure_from": "r²SCAN+rVV10", "spin_orbit_shift_from": {"formation energy": "r²SCAN+rVV10+SOC in our DFT code"}, "values": {"formation energy": -0.056}, "vCPU_hours": 1.9, "longest_run": "Our DFT code, r²SCAN+rVV10+SOC single point with density of states (16 atoms, 105 k-points, 840-point k-mesh for the density of states): 7.3 min on 16 vCPUs (AMD EPYC)", "notes_on_the_results": {"notes": ["Its formation energy is from antiferromagnetic δ-Mn (space group Im-3m, lower in r²SCAN+rVV10 than its usual form) and grey Sn (space group Fd-3m)."]}}, {"method": "r²SCAN, corrected for spin–orbit coupling", "program": "our DFT code", "structure_from": "r²SCAN", "spin_orbit_shift_from": {"formation energy": "r²SCAN+SOC in our DFT code"}, "values": {"formation energy": -0.034}, "vCPU_hours": 2.0, "longest_run": "Our DFT code, r²SCAN+SOC single point with density of states (16 atoms, 105 k-points, 840-point k-mesh for the density of states): 7.4 min on 16 vCPUs (AMD EPYC)", "notes_on_the_results": {"notes": ["Its formation energy is from antiferromagnetic δ-Mn (space group Im-3m, lower in r²SCAN than its usual form) and grey Sn (space group Fd-3m)."]}}], "hybrid functionals": [{"method": "B3LYP", "program": "our DFT code", "values": {"formation energy": 0.025}, "volume_above_measured_percent": 18.7, "magnetic_order": "antiferromagnetic, undecided", "vCPU_hours": 61, "longest_run": "Our DFT code, B3LYP relaxation (16 atoms, 108 k-points, spin-polarised, 6 steps): 42 min on 32 vCPUs (AMD EPYC)"}, {"method": "HSE06", "program": "our DFT code", "values": {"formation energy": -0.049}, "volume_above_measured_percent": 17.2, "magnetic_order": "antiferromagnetic, undecided", "vCPU_hours": 33, "longest_run": "Our DFT code, HSE06 relaxation (16 atoms, 108 k-points, spin-polarised, 7 steps): 26 min on 32 vCPUs (AMD EPYC)"}, {"method": "HSEsol", "program": "our DFT code", "values": {"formation energy": -0.07}, "volume_above_measured_percent": 11.7, "magnetic_order": "antiferromagnetic, undecided", "vCPU_hours": 32, "longest_run": "Our DFT code, HSEsol relaxation (16 atoms, 108 k-points, spin-polarised, 5 steps): 21 min on 32 vCPUs (AMD EPYC)"}, {"method": "PBE0", "program": "our DFT code", "values": {"formation energy": -0.054}, "volume_above_measured_percent": 16.8, "magnetic_order": "antiferromagnetic, undecided", "vCPU_hours": 49, "longest_run": "Our DFT code, PBE0 relaxation (16 atoms, 108 k-points, spin-polarised, 6 steps): 36 min on 32 vCPUs (AMD EPYC)"}, {"method": "r²SCAN0", "program": "our DFT code", "values": {"formation energy": -0.058}, "volume_above_measured_percent": 19.8, "magnetic_order": "antiferromagnetic, undecided", "vCPU_hours": 52, "longest_run": "Our DFT code, r²SCAN0 relaxation (16 atoms, 108 k-points, spin-polarised, 6 steps): 34 min on 32 vCPUs (AMD EPYC)"}, {"method": "r²SCANh", "program": "our DFT code", "values": {"formation energy": -0.046}, "volume_above_measured_percent": 12.6, "magnetic_order": "antiferromagnetic, undecided", "vCPU_hours": 44, "longest_run": "Our DFT code, r²SCANh relaxation (16 atoms, 108 k-points, spin-polarised, 7 steps): 41 min on 32 vCPUs (AMD EPYC)"}, {"method": "HSE06, corrected for spin–orbit coupling", "program": "our DFT code", "structure_from": "HSE06", "spin_orbit_shift_from": {"formation energy": "r²SCAN+SOC in our DFT code"}, "values": {"formation energy": -0.048}, "vCPU_hours": 1.8, "longest_run": "Our DFT code, r²SCAN+SOC single point with density of states (16 atoms, 64 k-points, 512-point k-mesh for the density of states): 6.8 min on 16 vCPUs (AMD EPYC)"}]}, "without_a_value": [{"methods": ["PBE+U in our DFT code"], "why": "Our set-up doesn't run it: PBE+U's Hubbard U and elements' energies were fitted to oxides, and don't hold in an alloy."}, {"methods": ["revTPSS in VASP"], "why": "Our set-up doesn't run it."}], "notes_on_the_results": {"notes_on_several_methods": [{"methods": ["BLYP", "PBE", "revPBE", "RPBE", "BEEF-vdW"], "note": "Its formation energy is from α-Mn (space group I-43m, taken as ferrimagnetic, unlike the real metal) and grey Sn (space group Fd-3m)."}, {"methods": ["BLYP", "revPBE", "RPBE", "BEEF-vdW", "r²SCAN in VASP 6.6.1", "SCAN"], "note": "Its ground state is ferrimagnetic by opposed spins, unequal in size or number, on sites that are all alike in the starting structure."}, {"methods": ["optB88-vdW", "rev-vdW-DF2", "rVV10", "vdW-DF2", "OFR2"], "note": "Its formation energy is from antiferromagnetic γ-Mn (space group I4/mmm, not its usual form) and grey Sn (space group Fd-3m)."}, {"methods": ["LAK", "r²SCAN+D3", "r²SCAN+D4", "SCAN", "B3LYP", "HSE06", "HSEsol", "PBE0", "r²SCAN0", "r²SCANh", "HSE06, corrected for spin–orbit coupling"], "note": "Its formation energy is from antiferromagnetic δ-Mn (space group Im-3m, not its usual form) and grey Sn (space group Fd-3m)."}, {"methods": ["r²SCAN in our DFT code", "r²SCAN+D3", "r²SCAN+D4", "r²SCAN+rVV10", "SCAN", "r²SCAN+rVV10, corrected for spin–orbit coupling", "r²SCAN, corrected for spin–orbit coupling"], "note": "Its relaxed structure has space group Cmcm."}]}}